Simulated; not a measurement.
{"formula": "CsTlNiF6", "space_group": "Imma", "property": "altermagnetism and spin splitting", "method": {"name": "r²SCAN+U (U = 2.4 eV on Ni)", "program": "dft", "known_error": "Its classing of a given order agreed with a second analysis for all 137 antiferromagnets in our tests, and r²SCAN overstated the largest splitting by 40% in the one metal that we set against photoemission (Yang et al., arXiv:2405.12575)."}, "notes": ["The remaining notes are on the crystal's structure and ground state.", "In our tests on five chlorides and bromides, the gap in r²SCAN with a U was up to 1.5 eV too narrow. We have tested no fluoride, whose gap may be several eV too narrow.", "r²SCAN+U can choose the wrong magnetic order, or give one to a crystal that really has none."], "structure": {"cell": {"a": 7.554, "b": 7.913, "c": 10.618}, "sites": [["Cs", "4e", 0, 0.25, 0.5864], ["Tl", "4a", 0, 0, 0], ["Ni", "4c", 0.25, 0.25, 0.25], ["F", "4e", 0, 0.25, 0.2955], ["F", "4e", 0, 0.25, 0.9039], ["F", "16j", 0.2185, 0.0681, 0.1189]], "relaxed_in": "r²SCAN+U (U = 2.4 eV on Ni)", "starting_structure": "a calculated one from the Alexandria database"}, "values": {"is_altermagnet": true, "largest_spin_moment_within_a_sphere_μB": 1.73, "wave_type": "d", "mean_splitting_in_the_top_1_eV_of_filled_states_eV": 0.017, "mean_splitting_in_the_bottom_1_eV_of_empty_states_eV": 0.027, "largest_splitting_in_those_filled_states_eV": 0.206, "is_clearly_below_other_sorts_of_order": true, "best_other_order_less_best_altermagnet_meV_per_magnetic_atom": 0.8}, "ground_state": {"method": "r²SCAN+U", "program": "dft", "energy_above_hull_meV_per_atom": 5, "magnetic_order": "antiferromagnetic"}, "notes_on_the_results": {"notes": ["In the calculated order, spins are opposed in all of the Ni–Ni pairs at 3.78 Å. The real crystal's pattern can be another.", "It is an altermagnet, of d-wave type. No translation or inversion takes one spin's atoms to the other's, but a twofold rotation does. So the two spins' bands are split, with a sign that changes across two surfaces through Γ. Of the orders that were searched, the best that isn't an altermagnet lies 0.8 meV per Ni higher. That compares the best order of each sort on the structure and k-points of the search's rougher runs, and so leaves out what each gains by relaxing. An order that alternates from cell to cell is no altermagnet. For each of the 4 distinct ways to double the cell, the one that is most like this order was also run, with no atom moved from this order's own relaxed structure. The lowest of those, which alternates across the (011) planes, lies 0.8 meV per Ni higher. The energy that is given for the best other order counts the lowest of the doubled cells too.", "The splittings leave out spin–orbit coupling, and are between each band and the same band of the other spin at its k-point. A mean splitting is over a mesh of 251 k-points that is skewed to keep off the planes where symmetry allows no splitting. The largest splitting found in the top 1 eV of the filled states is 0.21 eV, between −0.85 and −0.64 eV from the valence top, at the zone-boundary point k = (0.5, 0, 0.5). Bands are paired in order of energy, which understates a splitting where they cross. Here k is in the reciprocal axes of the conventional cell."]}, "run_times": {"this_property": ["r²SCAN+U single point with band energies (18 atoms, 5×5×5 k-mesh, bands at 125 k-points, spin-polarised): 44 s on 16 vCPUs (Intel Xeon).", "r²SCAN+U single point, 5 runs (spin-polarised): from 16 s (18 atoms, 4×4×4 k-mesh) to 46 s (36 atoms, 32 k-points) on 16 vCPUs (Intel Xeon), summing to 2.6 min.", "Together these used 54 vCPU-minutes."]}}